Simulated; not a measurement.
{"formula": "C16H12BrN3S", "space_group": "P-1", "property": "electric field gradients and quadrupole couplings", "method": {"name": "r²SCAN+rVV10", "program": "dft", "known_error": "In our tests on 74 crystals, 83 quadrupole couplings of various elements lay typically 10% from the measured ones, and within 25% four times in five, though small ones can be far off."}, "notes": ["The gradients are for atoms at rest. Vzz is the tensor's principal value of largest size. A coupling is the size of eQVzz/h, for the isotope's tabulated quadrupole moment Q (Stone, IAEA, INDC(NDS)-0833, 2021). A site's number counts its element's sites in the structure's order.", "Our tests had no ²H, and no ¹⁴N in a molecule. Where water or a CH₃, NH₃ or NH₄ group turns, a measured coupling is an average, and can be far smaller."], "caution": "Some of these results are doubtful; see the notes after them.", "values": {"sites": {"C1": {"Vzz_1e21_V_per_m2": 2.86, "asymmetry": 0.1}, "C2": {"Vzz_1e21_V_per_m2": 1.62, "asymmetry": 0.51}, "C3": {"Vzz_1e21_V_per_m2": 2.98, "asymmetry": 0.17}, "C4": {"Vzz_1e21_V_per_m2": -2.65, "asymmetry": 0.73}, "C5": {"Vzz_1e21_V_per_m2": -1.43, "asymmetry": 0.63}, "C6": {"Vzz_1e21_V_per_m2": -2.51, "asymmetry": 0.21}, "C7": {"Vzz_1e21_V_per_m2": 2.36, "asymmetry": 0.2}, "C8": {"Vzz_1e21_V_per_m2": 2.97, "asymmetry": 0.03}, "C9": {"Vzz_1e21_V_per_m2": 2.67, "asymmetry": 0.13}, "C10": {"Vzz_1e21_V_per_m2": -1.81, "asymmetry": 0.35}, "C11": {"Vzz_1e21_V_per_m2": 1.67, "asymmetry": 0.51}, "C12": {"Vzz_1e21_V_per_m2": 1.73, "asymmetry": 0.85}, "C13": {"Vzz_1e21_V_per_m2": 2.92, "asymmetry": 0.22}, "C14": {"Vzz_1e21_V_per_m2": 3.09, "asymmetry": 0.84}, "C15": {"Vzz_1e21_V_per_m2": -1.88, "asymmetry": 0.82}, "C16": {"Vzz_1e21_V_per_m2": -1.8, "asymmetry": 0.95}, "H1": {"Vzz_1e21_V_per_m2": 2.64, "asymmetry": 0.06, "isotope": "2H", "quadrupole_coupling_size_MHz": 0.182, "highest_NQR_line_MHz": 0.14}, "H2": {"Vzz_1e21_V_per_m2": 2.96, "asymmetry": 0.1, "isotope": "2H", "quadrupole_coupling_size_MHz": 0.205, "highest_NQR_line_MHz": 0.158}, "H3": {"Vzz_1e21_V_per_m2": 2.9, "asymmetry": 0.07, "isotope": "2H", "quadrupole_coupling_size_MHz": 0.201, "highest_NQR_line_MHz": 0.154}, "H4": {"Vzz_1e21_V_per_m2": 2.81, "asymmetry": 0.08, "isotope": "2H", "quadrupole_coupling_size_MHz": 0.194, "highest_NQR_line_MHz": 0.15}, "H5": {"Vzz_1e21_V_per_m2": 2.68, "asymmetry": 0.06, "isotope": "2H", "quadrupole_coupling_size_MHz": 0.185, "highest_NQR_line_MHz": 0.142}, "H6": {"Vzz_1e21_V_per_m2": 2.63, "asymmetry": 0.06, "isotope": "2H", "quadrupole_coupling_size_MHz": 0.182, "highest_NQR_line_MHz": 0.139}, "H7": {"Vzz_1e21_V_per_m2": 2.88, "asymmetry": 0.06, "isotope": "2H", "quadrupole_coupling_size_MHz": 0.199, "highest_NQR_line_MHz": 0.152}, "H8": {"Vzz_1e21_V_per_m2": 2.82, "asymmetry": 0.09, "isotope": "2H", "quadrupole_coupling_size_MHz": 0.195, "highest_NQR_line_MHz": 0.15}, "H9": {"Vzz_1e21_V_per_m2": 2.81, "asymmetry": 0.07, "isotope": "2H", "quadrupole_coupling_size_MHz": 0.194, "highest_NQR_line_MHz": 0.149}, "H10": {"Vzz_1e21_V_per_m2": 2.93, "asymmetry": 0.1, "isotope": "2H", "quadrupole_coupling_size_MHz": 0.202, "highest_NQR_line_MHz": 0.156}, "H11": {"Vzz_1e21_V_per_m2": 2.89, "asymmetry": 0.06, "isotope": "2H", "quadrupole_coupling_size_MHz": 0.2, "highest_NQR_line_MHz": 0.153}, "H12": {"Vzz_1e21_V_per_m2": 2.68, "asymmetry": 0.05, "isotope": "2H", "quadrupole_coupling_size_MHz": 0.185, "highest_NQR_line_MHz": 0.141}, "N1": {"Vzz_1e21_V_per_m2": -10.7, "asymmetry": 0.06, "isotope": "14N", "quadrupole_coupling_size_MHz": 5.3, "highest_NQR_line_MHz": 4.06}, "N2": {"Vzz_1e21_V_per_m2": -7.61, "asymmetry": 0.14, "isotope": "14N", "quadrupole_coupling_size_MHz": 3.76, "highest_NQR_line_MHz": 2.95}, "N3": {"Vzz_1e21_V_per_m2": -7.17, "asymmetry": 0.28, "isotope": "14N", "quadrupole_coupling_size_MHz": 3.54, "highest_NQR_line_MHz": 2.91}, "S": {"Vzz_1e21_V_per_m2": 20.1, "asymmetry": 0.09, "isotope": "33S", "quadrupole_coupling_size_MHz": 33.7, "highest_NQR_line_MHz": 16.9}, "Br": {"Vzz_1e21_V_per_m2": 74.0, "asymmetry": 0.12, "Vzz_axis": "towards a neighbouring C", "isotope": "79Br", "quadrupole_coupling_size_MHz": 552, "highest_NQR_line_MHz": 277}}}, "structure": {"cell": {"a": 6.809, "b": 8.16, "c": 13.614, "alpha": 100.6, "beta": 103.7, "gamma": 102.98}, "sites": [["C", "2i", 0.0841, 0.2804, 0.0607], ["C", "2i", 0.104, 0.0712, 0.2047], ["C", "2i", 0.1155, 0.9681, 0.2744], ["C", "2i", 0.1715, 0.2543, 0.2401], ["C", "2i", 0.1971, 0.0405, 0.3827], ["C", "2i", 0.215, 0.939, 0.4555], ["C", "2i", 0.2213, 0.5983, 0.5879], ["C", "2i", 0.2261, 0.5448, 0.2114], ["C", "2i", 0.2383, 0.5124, 0.669], ["C", "2i", 0.2375, 0.8612, 0.5237], ["C", "2i", 0.2522, 0.3272, 0.349], ["C", "2i", 0.2627, 0.7774, 0.6049], ["C", "2i", 0.2649, 0.2228, 0.4177], ["C", "2i", 0.3037, 0.6049, 0.7715], ["C", "2i", 0.3349, 0.8748, 0.7118], ["C", "2i", 0.3564, 0.7876, 0.7951], ["H", "2i", 0.0774, 0.8046, 0.9623], ["H", "2i", 0.0406, 0.0098, 0.122], ["H", "2i", 0.0589, 0.8282, 0.2449], ["H", "2i", 0.0846, 0.3833, 0.0201], ["H", "2i", 0.1394, 0.586, 0.2651], ["H", "2i", 0.1861, 0.2051, 0.0353], ["H", "2i", 0.1717, 0.5201, 0.5084], ["H", "2i", 0.1946, 0.604, 0.1462], ["H", "2i", 0.1984, 0.3716, 0.6495], ["H", "2i", 0.3093, 0.4667, 0.3792], ["H", "2i", 0.3315, 0.281, 0.5008], ["H", "2i", 0.3945, 0.5947, 0.2529], ["N", "2i", 0.1598, 0.3577, 0.172], ["N", "2i", 0.3907, 0.0477, 0.7469], ["N", "2i", 0.428, 0.8963, 0.8905], ["S", "2i", 0.4622, 0.0902, 0.8726], ["Br", "2i", 0.3293, 0.4949, 0.8824]], "relaxed_in": "r²SCAN+rVV10", "starting_structure": "a measured one from the Crystallography Open Database"}, "ground_state": {"method": "r²SCAN+rVV10", "program": "dft", "energy_above_hull_meV_per_atom": 326, "magnetic_order": "none"}, "notes_on_the_results": {"notes": ["By Löwdin's projections, Br's p orbital along the axis of Vzz holds 1.20 electrons, and the two across it 1.94 each on average. These counts move charge from anions to cations, so they compare only between sites with like neighbours, and to about 0.03 electron. In our tests such counts followed large changes of a gradient, but not always those of about 10%.", "Where the asymmetry is near 1, Vzz's sign and axis say little.", "The remaining notes are on the crystal's structure and ground state.", "In our tests on crystals of molecules, so narrow a gap in r²SCAN+rVV10 was typically 25 to 40% narrower than HSE06's, which may itself be too narrow."]}, "run_times": {"this_property": ["r²SCAN+rVV10 single point with electric field gradients (66 atoms, 72 k-points): 37 s on 16 vCPUs (AMD EPYC).", "r²SCAN+rVV10 single point (66 atoms, 72 k-points): 54 s on 16 vCPUs (AMD EPYC).", "Together these used 24 vCPU-minutes."]}}